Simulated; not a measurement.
{"formula": "Y4NiPd3", "space_group": "Pmm2", "property": "relaxed structure and formation energy", "method": {"name": "r²SCAN", "program": "dft", "known_error": "On alloys and other crystals with few anions or none in our tests, it missed measured formation enthalpies by 0.05 eV per atom and volumes by 1.5% on average. Its competing phases and elements may have used any of our builds. Put on one zero, their energies agreed within 0.13 meV per atom in nine of ten, but about one magnetic run in fifty ended in another state."}, "notes": ["A learned potential took the relaxation's first steps, and DFT finished it. No distortion of lower symmetry was looked for, except any that an order of spins or orbitals brings, so the crystal may be unstable against one.", "The hull is built from a list of measured and predicted phases of these elements, in the same method. Most of those were relaxed by a learned potential and then loosely by DFT, which in a few left the potential's cell as it was.", "In our tests the cohesive energies of 22 transition metals missed by 0.4 eV per atom on average, and a compound carries its elements' errors in proportion.", "The states at the Fermi level are averaged over about 0.1 eV.", "A label such as Y1 counts that element's sites, in the structure's order.", "The formation energy is relative to hcp Y (ferromagnetic in r²SCAN, unlike the real metal; the moments lower that metal by about 40 meV per Y atom), ferromagnetic fcc Ni and fcc Pd (ferromagnetic in r²SCAN, unlike the real metal; the moments lower that metal by about 10 meV per Pd atom)."], "structure": {"cell": {"a": 3.743, "b": 4.486, "c": 10.374}, "sites": [["Y", "1a", 0, 0, 0], ["Y", "1b", 0, 0.5, 0.2842], ["Y", "1c", 0.5, 0, 0.5143], ["Y", "1d", 0.5, 0.5, 0.782], ["Ni", "1a", 0, 0, 0.7248], ["Pd", "1b", 0, 0.5, 0.5669], ["Pd", "1c", 0.5, 0, 0.2309], ["Pd", "1d", 0.5, 0.5, 0.0605]], "relaxed_in": "r²SCAN", "before_relaxation": {"source": "a calculated one from the Alexandria database", "space_group": "Pmm2", "cell": {"a": 3.788, "b": 4.469, "c": 10.49}, "sites": [["Y", "1a", 0, 0, 0], ["Y", "1b", 0, 0.5, 0.2856], ["Y", "1c", 0.5, 0, 0.5138], ["Y", "1d", 0.5, 0.5, 0.7828], ["Ni", "1a", 0, 0, 0.7254], ["Pd", "1b", 0, 0.5, 0.5676], ["Pd", "1c", 0.5, 0, 0.2318], ["Pd", "1d", 0.5, 0.5, 0.0606]]}}, "values": {"formation_energy_eV_per_atom": -0.773, "energy_above_hull_meV_per_atom": 11, "cohesive_energy_eV_per_atom": 4.95, "band_gap_eV": 0.0, "states_at_fermi_level_per_eV_per_atom": 0.65, "unenhanced_sommerfeld_coefficient_mJ_per_K2_per_mol_of_atoms": 1.54, "density_g_per_cm3": 6.99, "volume_Å3_per_atom": 21.77, "magnetic_order": "none", "dimensions_of_bonding": 3, "is_polar": true, "nearest_neighbours_Å": {"Ni–Pd": 2.78, "Pd–Pd": 2.86, "Y–Ni": 2.86, "Y–Pd": 2.89}, "neighbours": {"Y1": "1 Ni at 2.86 Å, 6 Pd (4 at 2.99 and 2 at 3.04 Å) and 8 Y (4 at 3.69, 2 at 3.70 and 2 at 3.74 Å)", "Y2": "7 Pd (1 at 2.93, 4 at 2.97 and 2 at 2.98 Å)", "Y3": "2 Ni at 2.88 Å, 5 Pd (1 at 2.94 and 4 at 2.97 Å) and 2 Y at 3.57 Å", "Y4": "3 Pd (1 at 2.89 and 2 at 2.91 Å), 4 Ni at 2.98 Å and 8 Y (2 at 3.57, 4 at 3.69 and 2 at 3.74 Å)", "Ni": "2 Pd at 2.78 Å and 7 Y (1 at 2.86, 2 at 2.88 and 4 at 2.98 Å)", "Pd1": "2 Ni at 2.78 Å and 7 Y (2 at 2.91, 1 at 2.93 and 4 at 2.97 Å)", "Pd2 and Pd3": "2 Pd at 2.86 Å and 7 Y at 2.89 to 3.04 Å"}, "shortest_distances_of_other_pairs_Å": {"Ni–Ni": 3.74}, "lowest_mixture_of_other_formulas": [{"formula": "YPd", "space_group": "Cmcm", "share_of_atoms": 0.75, "formation_energy_eV_per_atom": -0.921, "structure_is_from": "the Materials Project"}, {"formula": "YNi", "space_group": "Pnma", "share_of_atoms": 0.25, "formation_energy_eV_per_atom": -0.374, "structure_is_from": "the Materials Project"}], "energy_above_that_mixture_meV_per_atom": 11}, "notes_on_the_results": {"notes": ["Another structure of this formula, one from OQMD in space group Pm, is level with the crystal, and has nearly the same volume.", "No lower state came from starting with parallel or opposed spins."]}, "run_times": {"relaxation_and_ground_state": ["The learned potential PET-OMat, first guess at the structure, which DFT may not use (8 atoms): 8 s on 4 vCPUs (AMD EPYC).", "r²SCAN single point, 11 runs (8 atoms): from 21 s (192 k-points, light settings) to 55 s (192 k-points, spin-polarised, light settings) on 4 vCPUs (Intel Xeon), summing to 6.8 min.", "r²SCAN single point (16 atoms, 96 k-points, spin-polarised, light settings): 22 s on 16 vCPUs (Intel Xeon).", "r²SCAN relaxation, 2 runs (8 atoms): 16 s (504 k-points, 5 steps) and 23 s (210 k-points, 6 steps) on 16 vCPUs.", "r²SCAN single point with band energies (8 atoms, 252 k-points, bands at 246 k-points): 17 s on 16 vCPUs (Intel Xeon).", "Together these used 49 vCPU-minutes."]}}